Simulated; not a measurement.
{"formula": "YRhGe3", "space_group": "P2/m", "property": "relaxed structure and formation energy", "method": {"name": "r²SCAN", "program": "dft", "known_error": "On alloys and other crystals with few anions or none in our tests, it missed measured formation enthalpies by 0.05 eV per atom and volumes by 1.5% on average. Its competing phases and elements may have used any of our builds. Put on one zero, their energies agreed within 0.13 meV per atom in nine of ten, but about one magnetic run in fifty ended in another state."}, "notes": ["A learned potential took the relaxation's first steps, and DFT finished it. No distortion of lower symmetry was looked for, except any that an order of spins or orbitals brings, so the crystal may be unstable against one.", "The hull is built from a list of measured and predicted phases of these elements, in the same method. Most of those were relaxed by a learned potential and then loosely by DFT, which in a few left the potential's cell as it was.", "In our tests the cohesive energies of 22 transition metals missed by 0.4 eV per atom on average, and a compound carries its elements' errors in proportion.", "The states at the Fermi level are averaged over about 0.1 eV.", "A label such as Ge1 counts that element's sites, in the structure's order.", "The formation energy is relative to hcp Y (ferromagnetic in r²SCAN, unlike the real metal; the moments lower that metal by about 40 meV per Y atom), fcc Rh and diamond Ge."], "structure": {"cell": {"a": 4.187, "b": 4.141, "c": 11.319, "beta": 100.54}, "sites": [["Y", "2m", 0.1697, 0, 0.3381], ["Rh", "2n", 0.3927, 0.5, 0.7777], ["Ge", "2m", 0.4349, 0, 0.8903], ["Ge", "2n", 0.0542, 0.5, 0.1107], ["Ge", "2n", 0.2822, 0.5, 0.5641]], "relaxed_in": "r²SCAN", "before_relaxation": {"source": "a calculated one from the Alexandria database", "space_group": "P2/m", "cell": {"a": 4.221, "b": 4.155, "c": 11.428, "beta": 100.58}, "sites": [["Y", "2m", 0.1708, 0, 0.3389], ["Rh", "2n", 0.3903, 0.5, 0.7766], ["Ge", "2m", 0.4346, 0, 0.8903], ["Ge", "2n", 0.0558, 0.5, 0.111], ["Ge", "2n", 0.282, 0.5, 0.5634]]}}, "values": {"formation_energy_eV_per_atom": -0.658, "energy_above_hull_meV_per_atom": 59, "cohesive_energy_eV_per_atom": 4.9, "band_gap_eV": 0.0, "states_at_fermi_level_per_eV_per_atom": 0.43, "unenhanced_sommerfeld_coefficient_mJ_per_K2_per_mol_of_atoms": 1.0, "density_g_per_cm3": 7.05, "volume_Å3_per_atom": 19.29, "magnetic_order": "none", "dimensions_of_bonding": 3, "is_polar": false, "nearest_neighbours_Å": {"Rh–Ge": 2.38, "Y–Ge": 3.14}, "neighbours": {"Y": "10 Ge at 3.14 to 3.32 Å and 4 Rh (2 at 3.20 and 2 at 3.23 Å)", "Rh": "5 Ge at 2.38 to 2.44 Å and 4 Y (2 at 3.20 and 2 at 3.23 Å)", "Ge1": "2 Rh at 2.42 Å, 5 Ge (1 at 2.44, 2 at 2.91 and 2 at 2.98 Å) and 2 Y at 3.27 and 3.32 Å", "Ge2": "2 Rh at 2.43 and 2.44 Å, 5 Ge (1 at 2.46, 2 at 2.91 and 2 at 2.98 Å) and 2 Y at 3.27 Å", "Ge3": "1 Rh at 2.38 Å, 2 Ge at 2.53 and 2.54 Å and 6 Y (4 at 3.14 and 2 at 3.26 Å)"}, "lowest_mixture_of_other_formulas": [{"formula": "YRhGe2", "space_group": "Immm", "share_of_atoms": 0.8, "formation_energy_eV_per_atom": -0.895, "structure_is_by_analogy": true}, {"formula": "Ge", "share_of_atoms": 0.2}], "energy_above_that_mixture_meV_per_atom": 59}, "notes_on_the_results": {"notes": ["The crystal's structure is within 0.1 Å of space group Cmmm.", "Another structure of this formula, one built by analogy with a form of CeRhGe₃, in space group I4mm, lies 6 meV per atom above the crystal.", "No lower state came from starting with parallel or opposed spins."]}, "run_times": {"relaxation_and_ground_state": ["The learned potential PET-MAD, first guess at the structure, which DFT may not use (10 atoms): 14 s on 4 vCPUs (AMD EPYC).", "r²SCAN single point, 5 runs (10 atoms): from 13 s (168 k-points, light settings) to 20 s (48 k-points, spin-polarised) on 4 vCPUs (Intel Xeon), summing to 80 s.", "r²SCAN single point, 8 runs (spin-polarised, light settings): from 8 s (10 atoms, 168 k-points) to 34 s (20 atoms, 84 k-points) on 16 vCPUs (Intel Xeon), summing to 2.6 min.", "r²SCAN relaxation, 2 runs (10 atoms, 7 steps): 28 s (243 k-points) and 33 s (480 k-points) on 16 vCPUs (Intel Xeon).", "r²SCAN single point with band energies (10 atoms, 240 k-points, bands at 351 k-points): 29 s on 16 vCPUs (Intel Xeon).", "Together these used 72 vCPU-minutes."]}}